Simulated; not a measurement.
{"formula": "InTe", "space_group": "R3m", "property": "lattice thermal conductivity", "of": {"temperature_K": 600}, "method": {"name": "the phonons' Boltzmann equation with three-phonon, four-phonon and isotope scattering, and wave-like tunnelling between branches, on forces from r²SCAN+rVV10", "program": "The DFT code, phono3py 4.13 and FourPhonon 1.3, with our own scripts for the force constants", "known_error": "In our test of r²SCAN+rVV10 near 300 K on 14 crystals of layers or chains, and none of molecules, it was typically a factor of 1.4 from the measured value, and mostly too high."}, "notes": ["The conductivity is a mean over directions, for the perfect lattice as it is at 0 K, whether or not that survives to this temperature.", "The force constants were fitted to the forces in 150 randomly displaced supercells, with Born charges found by perturbation theory with r²SCAN.", "Across weak bonds the value is the least sure: in three layered crystals, other random supercells moved it by 11 to 24%, and the ratio of the best direction to the worst by up to 37%.", "The strongest bonds set the cubic forces' share, which says little of a loosely held atom.", "The carriers' medians are weighted by the heat that each mode carries, and that of the free path needn't be the product of the other two. These medians follow whichever modes still carry the heat, so more scattering can raise them.", "The carriers' speed along a direction is only its part that way, and the figures that name no direction are of the mean.", "Branches are counted from the lowest at each wavevector.", "The phonons' mesh has 3,969 wavevectors, and a listed mode's share of the heat is that of all its equivalent wavevectors together. The modes nearest Γ also stand for the longer waves that the mesh misses, so their shares, and those of the lowest frequencies, depend on the mesh. The four-phonon rates are sampled at random, so the lifetime and share of a mode that is scattered mostly that way can be far off.", "Tunnelling between branches is in the conductivity, and is left out of the shares of the heat and of the medians.", "The grains' walls are taken to scatter every phonon. The values by axis within one grain include tunnelling.", "An element's sites are numbered in the order in which the structure lists them.", "Wavevectors q are in the reciprocal axes of the conventional cell.", "The values leave out spin–orbit coupling.", "The remaining notes are on the crystal's structure and ground state.", "Without spin–orbit coupling, a narrow gap in r²SCAN+rVV10 of a compound of Sb, Te, Hg or Tl can be too wide as well as too narrow."], "values": {"conductivity_W_per_m_K": 2.3, "conductivity_by_axis_W_per_m_K": {"a": 3.1, "b": 3.1, "c": 0.63}, "isotopically_pure_conductivity_W_per_m_K": 2.3, "conductivity_in_100_nm_grains_W_per_m_K": 1.5, "conductivity_by_axis_within_one_100_nm_grain_W_per_m_K": {"a": 2.1, "b": 2.1, "c": 0.41}, "frequency_below_which_heat_is_carried_in_100_nm_grains_cm-1": {"50%": 35, "90%": 62}, "percent_of_heat_by_the_lowest_three_branches_in_100_nm_grains": 74, "lattice_thermal_diffusivity_mm2_per_s": 2.0, "isochoric_heat_capacity_MJ_per_m3_K": 1.15, "heat_carriers": {"median_free_path_nm": 40, "median_speed_km_per_s": 1.4, "median_lifetime_ps": 26, "percent_of_heat_capacity_that_carries_half_the_heat": 1.6}, "heat_carriers_along_the_best_direction": {"median_speed_km_per_s": 1.2, "median_lifetime_ps": 25, "percent_of_heat_capacity_that_carries_half_the_heat": 1.1}, "heat_carriers_along_the_worst_direction": {"median_speed_km_per_s": 0.8, "median_lifetime_ps": 35, "percent_of_heat_capacity_that_carries_half_the_heat": 0.3}, "frequency_below_which_heat_is_carried_cm-1": {"50%": 30, "90%": 57}, "percent_of_heat_by_frequency_cm-1": {"0 to 10": 9, "10 to 20": 17, "20 to 30": 25, "30 to 40": 22, "40 to 50": 10, "50 to 60": 9, "60 to 70": 5, "over 70": 3}, "percent_of_heat_by_branch": {"1": 16, "2": 35, "3": 31, "4": 9, "5": 7, "6": 1, "7 to 12": 1}, "modes_that_carry_the_most_heat": [{"branch": 3, "at": "q = (1/21, 0, 0)", "equivalent_wavevectors": 6, "frequency_cm-1": 14, "speed_km_per_s": 3.2, "lifetime_ps": 130, "percent_of_heat": 4.7}, {"branch": 2, "at": "q = (1/21, 0, 0)", "equivalent_wavevectors": 6, "frequency_cm-1": 7, "speed_km_per_s": 1.8, "lifetime_ps": 410, "percent_of_heat": 4.6}, {"branch": 3, "at": "q = (1/21, 1/21, 0)", "equivalent_wavevectors": 6, "frequency_cm-1": 23, "speed_km_per_s": 2.8, "lifetime_ps": 84, "percent_of_heat": 1.9}, {"branch": 3, "at": "q = (1/21, 1/21, 1/3)", "equivalent_wavevectors": 12, "frequency_cm-1": 24, "speed_km_per_s": 2.7, "lifetime_ps": 46, "percent_of_heat": 1.8}, {"branch": 3, "at": "q = (0, 1/21, 1/3)", "equivalent_wavevectors": 6, "frequency_cm-1": 15, "speed_km_per_s": 2.7, "lifetime_ps": 66, "percent_of_heat": 1.6}, {"branch": 3, "at": "q = (2/21, 0, 0)", "equivalent_wavevectors": 6, "frequency_cm-1": 27, "speed_km_per_s": 2.9, "lifetime_ps": 68, "percent_of_heat": 1.5}, {"branch": 3, "at": "q = (1/21, 0, 1/3)", "equivalent_wavevectors": 6, "frequency_cm-1": 16, "speed_km_per_s": 2.9, "lifetime_ps": 40, "percent_of_heat": 1.1}, {"branch": 3, "at": "q = (2/21, 1/21, 0)", "equivalent_wavevectors": 12, "frequency_cm-1": 33, "speed_km_per_s": 2.5, "lifetime_ps": 37, "percent_of_heat": 1.1}], "heat_capacity_weighted_anharmonic_linewidth_percent_of_frequency": 2.9, "that_linewidth_without_four_phonon_scattering_percent": 1.7, "cubic_forces_at_classical_thermal_displacements_percent_of_harmonic": 28, "four_phonon_percent_of_heat_carrying_phonons_scattering": 25, "tunnelling_percent_of_conductivity": 2}, "structure": {"cell": {"a": 4.312, "c": 26.659}, "sites": [["In", "3a", 0, 0, 0], ["In", "3a", 0, 0, 0.1042], ["Te", "3a", 0, 0, 0.2816], ["Te", "3a", 0, 0, 0.4894]], "relaxed_in": "r²SCAN+rVV10", "starting_structure": "a calculated one from the Open Quantum Materials Database"}, "ground_state": {"method": "r²SCAN+rVV10", "program": "dft", "energy_above_hull_meV_per_atom": 0, "magnetic_order": "none"}, "notes_on_the_results": {"notes": ["The conductivity would be 44% higher without four-phonon scattering, and 8% lower in the relaxation-time approximation.", "Our own correction for the longest sound waves, which phono3py's mesh samples poorly, gives 8% of the conductivity.", "By the fitted force constants, the lowest optical mode at Γ is 34 cm⁻¹, moving the atoms mostly perpendicular to c, with 51% of its kinetic energy on In (26% on In1 and 25% on In2) and 49% on Te (25% on Te2 and 24% on Te1); and the lowest mode of the waves that double the cell, at q = (0, 0, 3/2), is 17 cm⁻¹, moving the atoms mostly perpendicular to c, with 51% of its kinetic energy on Te (27% on Te1 and 24% on Te2) and 49% on In (26% on In1 and 22% on In2). Under 40 cm⁻¹ the fit can be off by tens of cm⁻¹, and can hide a weak instability. A mode can be low because its atoms are heavy, so these shares needn't show which atom is held most loosely.", "A separate calculation of its harmonic spectrum, by frozen waves, found no imaginary mode at its own wavevectors."]}, "run_times": {"this_property": ["Drawing of randomly displaced supercells: 2 s on 4 vCPUs (Intel Xeon).", "r²SCAN+rVV10 single point, 68 runs: from 8 s (32 atoms, 6 k-points) to 23 s (32 atoms, 24 k-points) on 16 vCPUs (AMD EPYC), summing to 13 min.", "r²SCAN+rVV10 single point, 86 runs: from 9 s (16 atoms, 2×2×2 k-mesh) to 29 s (24 atoms, 2×2×2 k-mesh) on 4 vCPUs (AMD EPYC), summing to 27 min.", "r²SCAN DFPT permittivity and Born charges with their ground state (4 atoms, 338 k-points, further k-points of its own for the field's response): 33 s on 16 vCPUs (AMD EPYC).", "phono3py and FourPhonon, phonon Boltzmann transport with three-phonon scattering and randomly sampled four-phonon processes, after a fit of force constants to given forces (4 atoms, 3,969 three-phonon q-points): 5.0 min on 16 vCPUs (AMD EPYC).", "Together these used 6.6 vCPU-hours."]}}